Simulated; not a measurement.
{"formula": "CaBi2O4", "space_group": "R3m", "property": "electric field gradients and quadrupole couplings", "method": {"name": "r²SCAN", "program": "dft", "known_error": "In our tests on 74 crystals, 83 quadrupole couplings of various elements lay typically 10% from the measured ones, and within 25% four times in five, though small ones can be far off."}, "notes": ["The gradients are for atoms at rest. Vzz is the tensor's principal value of largest size. A coupling is the size of eQVzz/h, for the isotope's tabulated quadrupole moment Q (Stone, IAEA, INDC(NDS)-0833, 2021, and for Bi arXiv:2503.19488). A site's number counts its element's sites in the structure's order. The gradients are calculated with harder PAW data than usual, which can change the gradients at elements other than Bi by about a tenth.", "Spin–orbit coupling is left out, which can move the gradients at and beside Bi. In our tests it moved some heavy elements' by next to nothing, and Bi's in Bi₂Se₃ by over half.", "The remaining notes are on the crystal's structure and ground state.", "The gap in r²SCAN is typically 20 to 30% too narrow, by our tests.", "With spin–orbit coupling a gap in r²SCAN is usually too narrow, so it needn't be nearer the real one than the gap without."], "caution": "Some of these results are doubtful; see the notes after them.", "values": {"sites": {"Ca1": {"Vzz_1e21_V_per_m2": -0.94, "asymmetry": 0.0, "isotope": "43Ca", "quadrupole_coupling_size_MHz": 0.925, "highest_NQR_line_MHz": 0.198}, "Ca2": {"Vzz_1e21_V_per_m2": 0.047, "asymmetry": 0.0, "isotope": "43Ca", "quadrupole_coupling_size_MHz": 0.046, "highest_NQR_line_MHz": 0.01}, "Bi1": {"Vzz_1e21_V_per_m2": 3.0, "asymmetry": 0.0, "Vzz_axis": "along c (towards a neighbouring O)", "isotope": "209Bi", "quadrupole_coupling_size_MHz": 30.6, "highest_NQR_line_MHz": 5.11}, "Bi2": {"Vzz_1e21_V_per_m2": 17.7, "asymmetry": 0.8, "Vzz_axis": "at 79° to its shortest bond (to O)", "isotope": "209Bi", "quadrupole_coupling_size_MHz": 180, "highest_NQR_line_MHz": 28.5}, "O1": {"Vzz_1e21_V_per_m2": -1.15, "asymmetry": 0.0, "isotope": "17O", "quadrupole_coupling_size_MHz": 0.71, "highest_NQR_line_MHz": 0.213}, "O2": {"Vzz_1e21_V_per_m2": 4.33, "asymmetry": 0.0, "isotope": "17O", "quadrupole_coupling_size_MHz": 2.68, "highest_NQR_line_MHz": 0.804}, "O3": {"Vzz_1e21_V_per_m2": -3.8, "asymmetry": 0.39, "isotope": "17O", "quadrupole_coupling_size_MHz": 2.35, "highest_NQR_line_MHz": 0.687}, "O4": {"Vzz_1e21_V_per_m2": -3.36, "asymmetry": 0.91, "isotope": "17O", "quadrupole_coupling_size_MHz": 2.08, "highest_NQR_line_MHz": 0.559}}}, "structure": {"cell": {"a": 7.008, "c": 17.048}, "sites": [["Ca", "3a", 0, 0, 0], ["Ca", "3a", 0, 0, 0.3758], ["Bi", "3a", 0, 0, 0.6188], ["Bi", "9b", 0.1683, 0.8317, 0.8306], ["O", "3a", 0, 0, 0.2381], ["O", "3a", 0, 0, 0.7474], ["O", "9b", 0.1536, 0.8464, 0.0891], ["O", "9b", 0.1787, 0.8213, 0.5831]], "relaxed_in": "r²SCAN", "starting_structure": "a calculated one from the Materials Project"}, "ground_state": {"method": "r²SCAN", "program": "dft", "energy_above_hull_meV_per_atom": 148, "magnetic_order": "none"}, "notes_on_the_results": {"notes": ["By Löwdin's projections, Bi1's p orbital along the axis of Vzz holds 0.56 electrons, and the two across it 0.57 each on average; Bi2's p orbital along the axis of Vzz holds 0.53 electrons, and the two across it 0.57 each on average. These counts move charge from anions to cations, so they compare only between sites with like neighbours, and to about 0.03 electron. In our tests an imbalance of under 0.2 electron followed the gradient poorly.", "Where the asymmetry is near 1, Vzz's sign and axis say little.", "The remaining notes are on the crystal's structure and ground state.", "The crystal lies 148 meV per atom above another structure of this formula, one from the Materials Project in space group C2/c."]}, "run_times": {"this_property": ["r²SCAN single point with electric field gradients (14 atoms, 196 k-points, 800 eV cutoff): 56 s on 4 vCPUs (AMD EPYC).", "r²SCAN single point (14 atoms, 196 k-points): 16 s on 4 vCPUs (AMD EPYC).", "Together these used 4.8 vCPU-minutes."]}}